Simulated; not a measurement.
{"formula": "Sr3Y2UP6", "space_group": "C2/m", "property": "spin–orbit splittings at the band edges", "method": {"name": "r²SCAN with spin–orbit coupling", "program": "dft", "known_error": "In our tests on 11 semiconductors with no atom heavier than tellurium, r²SCAN's split-off energies were typically 5% under the measured ones (in Carrier and Wei, arXiv:cond-mat/0403409), while its gaps are usually too narrow, and its spin splittings have had only one test against measurement (Sakano et al., arXiv:1205.3005)."}, "notes": ["The bands, and so the gap, were made self-consistent with spin–orbit coupling, with no atom moved.", "The crystal has an inversion, which with time reversal keeps every level twofold, so no band's spins are split.", "Coordinates of k are in the reciprocal axes of the conventional cell.", "The remaining notes are on the crystal's structure and ground state.", "With spin–orbit coupling a gap in r²SCAN+rVV10 is usually too narrow, so it needn't be nearer the real one than the gap without."], "caution": "The crystal's structure or ground state is in some doubt; see the notes after the results.", "structure": {"cell": {"a": 7.105, "b": 12.302, "c": 7.322, "beta": 108.87}, "sites": [["Sr", "2a", 0, 0, 0], ["Sr", "4g", 0, 0.3297, 0], ["Y", "4h", 0, 0.1661, 0.5], ["U", "2d", 0, 0.5, 0.5], ["P", "4i", 0.257, 0, 0.7158], ["P", "8j", 0.2301, 0.3417, 0.7162]], "relaxed_in": "r²SCAN+rVV10", "starting_structure": "a calculated one from the Alexandria database"}, "values": {"r²SCAN_gap_without_the_coupling_eV": 0.86, "r²SCAN_gap_with_the_coupling_eV": 0.75, "valence_top_at": "Γ", "conduction_bottom_at": "zone-boundary point k = (0, 0, 0.5)", "valence_spin_splitting_meV": 0, "valence_spin_splitting_coefficient_α_eV_Å": 0, "conduction_spin_splitting_meV": 0, "conduction_spin_splitting_coefficient_α_eV_Å": 0}, "ground_state": {"method": "r²SCAN+rVV10", "program": "dft", "energy_above_hull_meV_per_atom": 26, "magnetic_order": "none"}, "notes_on_the_results": {"notes": ["Without the coupling, neither edge is a threefold level that lies clear of the other bands, so no split-off energy is given.", "The remaining notes are on the crystal's structure and ground state.", "At its size, the gap in r²SCAN+rVV10 is typically 20 to 40% too narrow, by our tests, and can be under half the real one."]}, "run_times": {"this_property": ["r²SCAN single point, 2 runs (12 atoms): 10 s (32 k-points) and 25 s (135 k-points) on 4 vCPUs (Intel Xeon).", "r²SCAN single point with band energies, 3 runs (12 atoms, 84 k-points): from 20 s (bands at 78 k-points) to 41 s (bands at 85 k-points) on 16 vCPUs (Intel Xeon), summing to 85 s.", "r²SCAN+SOC single point with band energies (12 atoms, 60 k-points, with a search for the band edges over many further k-points): 33 s on 16 vCPUs (Intel Xeon).", "Together these used 34 vCPU-minutes."]}}